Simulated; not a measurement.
{"formula": "Y4In3Ga", "space_group": "P4/mmm", "property": "electric field gradients and quadrupole couplings", "method": {"name": "r²SCAN", "program": "dft", "known_error": "In our tests on 74 crystals, 83 quadrupole couplings of various elements lay typically 10% from the measured ones, and within 25% four times in five, though small ones can be far off."}, "notes": ["The gradients are for atoms at rest. Vzz is the tensor's principal value of largest size. A coupling is the size of eQVzz/h, for the isotope's tabulated quadrupole moment Q (Stone, IAEA, INDC(NDS)-0833, 2021). A site's number counts its element's sites in the structure's order.", "Spin–orbit coupling is left out, which can move the gradients at and beside In. In our tests it moved some heavy elements' by next to nothing, and Bi's in Bi₂Se₃ by over half."], "caution": "Some of these results are doubtful; see the notes after them.", "structure": {"cell": {"a": 3.664, "c": 15.194}, "sites": [["Y", "2g", 0, 0, 0.129], ["Y", "2g", 0, 0, 0.386], ["In", "1c", 0.5, 0.5, 0], ["In", "2h", 0.5, 0.5, 0.257], ["Ga", "1d", 0.5, 0.5, 0.5]], "relaxed_in": "r²SCAN", "starting_structure": "a calculated one from the Alexandria database"}, "values": {"sites": {"Y1": {"Vzz_1e21_V_per_m2": 0.65, "asymmetry": 0.0}, "Y2": {"Vzz_1e21_V_per_m2": 0.28, "asymmetry": 0.0}, "In1": {"Vzz_1e21_V_per_m2": -2.38, "asymmetry": 0.0, "isotope": "115In", "quadrupole_coupling_size_MHz": 44.4, "highest_NQR_line_MHz": 7.39}, "In2": {"Vzz_1e21_V_per_m2": -1.41, "asymmetry": 0.0, "isotope": "115In", "quadrupole_coupling_size_MHz": 26.3, "highest_NQR_line_MHz": 4.39}, "Ga": {"Vzz_1e21_V_per_m2": 0.68, "asymmetry": 0.0, "Vzz_axis": "along c", "isotope": "69Ga", "quadrupole_coupling_size_MHz": 2.8, "highest_NQR_line_MHz": 1.4}}}, "ground_state": {"method": "r²SCAN", "program": "dft", "energy_above_hull_meV_per_atom": 48, "magnetic_order": "none"}, "notes_on_the_results": {"notes": ["At Ga, a coarser mesh of k-points changes the gradient by 6%.", "By Löwdin's projections, Ga's p orbital along the axis of Vzz holds 0.78 electrons, and the two across it 0.78 each on average. These counts move charge from anions to cations, so they compare only between sites with like neighbours, and to about 0.03 electron. In our tests an imbalance of under 0.2 electron followed the gradient poorly.", "At Y1, Y2, In1 and In2, a coarser mesh of k-points may change the gradient by up to a quarter, or by 0.04 × 10²¹ V/m² where it is small.", "The remaining notes are on the crystal's structure and ground state.", "Started from a learned potential's guess instead, DFT relaxes the crystal into another form, with space group P4/mmm and 25.46 Å³ per atom, which is 5 meV per atom lower.", "Another structure of this formula, one built by analogy with a form of Y₄GaGe₃, in space group Pmm2, lies 31 meV per atom below the crystal."]}, "run_times": {"this_property": ["r²SCAN single point with electric field gradients (8 atoms, 1,936 k-points): 22 s on 16 vCPUs (Intel Xeon).", "r²SCAN single point with electric field gradients (8 atoms, 864 k-points): 33 s on 4 vCPUs (Intel Xeon).", "r²SCAN single point (8 atoms, 484 k-points): 23 s on 4 vCPUs (Intel Xeon).", "Together these used 9.6 vCPU-minutes."]}}